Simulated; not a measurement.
{"formula": "RuBiAs", "space_group": "P2_1/c", "property": "orbital make-up of the electronic states", "method": {"name": "r²SCAN, with Löwdin's projections of the states", "program": "our DFT code", "known_error": "In our tests on 61 crystals, our DFT code and VASP agreed within 0.05 eV on a centre and 1 point on a share nine times in ten, but another choice of orbitals often changes a share by 10 to 60% of itself, and typically moves a centre by 0.1 eV, or by 0.3 for an early metal's d and 0.7 for a metal's p."}, "notes": ["Our DFT code projects the states on free atoms' orbitals, made orthogonal by Löwdin's method, and our own script averages over energy, so counts and shares are approximate.", "A shell's centre is the mean energy of the middle 80% of its filled states, over all its element's atoms, and its marks are the means around their 10% and 90% points. Its count includes its share of the bonds, so a formally empty shell has one too.", "Energies are from the Fermi level, and states are counted down to −12 eV, or −17 for Bi 6s, Bi 6p, As 4s and As 4p. A shell may have gaps between its marks, so its centre is a mean and needn't be a level. Weight in a distant band can pull a mark far out, and the centre too.", "Densities of states are of both spins, and are converged to about 5%, except beside narrow peaks and in dips. Those at the Fermi level are averaged over about 0.1 eV, so beside a steep edge they take in its tail.", "The rest of the states lies in shells that aren't named, such as most elements' outer s, or in no orbital, as between the atoms. Most metals' empty p shells aren't projected on, so their neighbours' counts and shares take in part of that weight.", "These states are calculated without spin–orbit coupling, which would split Bi 6p."], "values": {"filled_shells": {"Ru 4d": {"electrons_per_atom": 7.5, "centre_eV": -2.21, "lower_mark_eV": -4.9, "upper_mark_eV": -0.6}, "Bi 6s": {"electrons_per_atom": 1.8, "centre_eV": -10.73, "lower_mark_eV": -12.4, "upper_mark_eV": -6.8}, "Bi 6p": {"electrons_per_atom": 3.0, "centre_eV": -2.7, "lower_mark_eV": -6.5, "upper_mark_eV": -0.5}, "As 4s": {"electrons_per_atom": 1.6, "centre_eV": -11.04, "lower_mark_eV": -12.3, "upper_mark_eV": -7.0}, "As 4p": {"electrons_per_atom": 3.3, "centre_eV": -3.39, "lower_mark_eV": -5.5, "upper_mark_eV": -0.9}}, "states_at_the_fermi_level_per_eV_per_atom": 0.49, "mean_states_per_eV_per_atom_in_ranges_from_the_fermi_level": {"−1.5 to 0 eV": 0.94, "−0.3 to 0 eV": 0.74, "0 to 0.3 eV": 0.56, "0 to 1.5 eV": 0.29}, "shares_at_the_fermi_level_percent": {"Ru 4d": 46, "Bi 6p": 28, "As 4p": 19, "As 4s": 2, "Bi 6s": 1, "the rest": 4}, "states_at_the_fermi_level_per_eV_per_atom_of_its_element": {"Ru 4d": 0.68, "Bi 6s": 0.013, "Bi 6p": 0.42, "As 4s": 0.024, "As 4p": 0.28}}, "structure": {"cell": {"a": 6.479, "b": 6.463, "c": 6.546, "beta": 111.65}, "sites": [["Ru", "4e", 0.1991, 0.019, 0.1956], ["Bi", "4e", 0.3558, 0.6277, 0.1335], ["As", "4e", 0.1431, 0.1515, 0.8388]], "relaxed_in": "r²SCAN", "starting_structure": "a calculated one from the Alexandria database"}, "ground_state": {"method": "r²SCAN", "program": "our DFT code", "energy_above_hull_meV_per_atom": 88, "magnetic_order": "none"}, "notes_on_the_results": {"notes": ["Within 1.5 eV of the Fermi level the density of states, per eV and atom and averaged over about 0.1 eV, is highest (1.24) at −1.45 eV. Within 1.5 eV of the Fermi level it is lowest (0.030) at +0.95 eV."]}, "run_times": {"this_property": ["Our DFT code, r²SCAN single point with density of states (12 atoms, 6×6×6 k-mesh, 1,210-point k-mesh for the density of states): 64 s on 16 vCPUs (AMD EPYC)."]}}